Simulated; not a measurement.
{"formula": "Sr2Rh4IrSn3", "space_group": "P-4m2", "property": "electric field gradients and quadrupole couplings", "method": {"name": "r²SCAN", "program": "dft", "known_error": "These runs use's own PAW data, which differ from the ground state's."}, "notes": ["The gradients are for atoms at rest. Vzz is the tensor's principal value of largest size. A coupling is the size of eQVzz/h, for the isotope's tabulated quadrupole moment Q (Stone, IAEA, INDC(NDS)-0833, 2021). A site's number counts its element's sites in the structure's order.", "Spin–orbit coupling is left out, which can move the gradients at and beside Ir and Sn. In our tests it moved some heavy elements' by next to nothing, and Bi's in Bi₂Se₃ by over half."], "caution": "Some of these results are doubtful; see the notes after them.", "values": {"sites": {"Sr": {"Vzz_1e21_V_per_m2": -1.34, "asymmetry": 0.4, "isotope": "87Sr", "quadrupole_coupling_size_MHz": 9.9, "highest_NQR_line_MHz": 1.63}, "Rh1": {"Vzz_1e21_V_per_m2": 2.83, "asymmetry": 0.0}, "Rh2": {"Vzz_1e21_V_per_m2": 1.94, "asymmetry": 0.0}, "Rh3": {"Vzz_1e21_V_per_m2": 2.33, "asymmetry": 0.14}, "Ir": {"Vzz_1e21_V_per_m2": 8.85, "asymmetry": 0.0, "Vzz_axis": "along c", "isotope": "191Ir", "quadrupole_coupling_size_MHz": 175, "highest_NQR_line_MHz": 87.3}, "Sn1": {"Vzz_1e21_V_per_m2": -8.83, "asymmetry": 0.0}, "Sn2": {"Vzz_1e21_V_per_m2": -7.15, "asymmetry": 0.11}}}, "structure": {"cell": {"a": 4.45, "c": 10.748}, "sites": [["Sr", "2g", 0, 0.5, 0.2532], ["Rh", "1a", 0, 0, 0], ["Rh", "1b", 0.5, 0.5, 0], ["Rh", "2g", 0, 0.5, 0.6238], ["Ir", "1c", 0.5, 0.5, 0.5], ["Sn", "1d", 0, 0, 0.5], ["Sn", "2g", 0, 0.5, 0.8709]], "relaxed_in": "r²SCAN", "starting_structure": "a calculated one from the Alexandria database"}, "ground_state": {"method": "r²SCAN", "program": "dft", "energy_above_hull_meV_per_atom": 67, "magnetic_order": "none"}, "notes_on_the_results": {"notes": ["By Löwdin's projections in the DFT code, Ir's d orbitals hold 7.98 electrons, and dxy + dx²−y² − (dxz + dyz)/2 − dz² is +0.04, with z along the axis of Vzz. These counts move charge from anions to cations, so they compare only between sites with like neighbours, and to about 0.03 electron. A positive imbalance makes Vzz more positive, but uneven p orbitals, which aren't counted, often outweigh it.", "The gradient at Ir is less sure than the known error says.", "At Sr, Rh1, Rh2, Rh3, Sn1 and Sn2, a coarser mesh of k-points may change the gradient by up to a quarter, or by 0.04 × 10²¹ V/m² where it is small."]}, "run_times": {"this_property": ["r²SCAN single point with electric field gradients (10 atoms, 1,960 k-points): 2.1 min on 4 vCPUs (Intel Xeon).", "r²SCAN single point with electric field gradients on a coarser k-mesh as a check (10 atoms, 864 k-points): 84 s on 4 vCPUs (Intel Xeon).", "r²SCAN single point (10 atoms, 384 k-points): 45 s on 4 vCPUs (AMD EPYC).", "Together these used 17 vCPU-minutes."]}}